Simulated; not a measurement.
{"series": "ZrO2 with n N on anion sites and n F on anion sites, in a cell of 32 formula units, stress-free", "what_changes": "the number n", "about": "These values are gathered from the members' own records, and the series may have further members that aren't given here. A pair of members is compared in the methods that have both. The methods disagree on it if two put it in opposite orders, each by more than any stated margin, and it's otherwise too close to tell if one is within that margin. Signs are counted likewise. A percentage is null where the mean size is within the margin. Agreement between methods doesn't show that they're right.", "quantities": [{"quantity": "the monoclinic (P2₁/c) phase's energy over the polar phase's, in meV per formula unit", "methods_and_checks": ["DFT, from structures that the learned potential PET-MAD proposed. Each semilocal functional has its own relaxations, and any other method is a single point on those of r²SCAN+rVV10. The nearest checks against measurements follow, for r²SCAN+rVV10. The tetragonal phase's energy over the monoclinic's at 0 K, against the heats of that change in hot HfO2 and ZrO2: 28% too high on 2 values (mark 30%); the change is 98% off. This missed our marks. Whether the dopants with which one lab found a high remanent polarisation (Y, La, Sr, Ba, Nd, Sm and Er) favour polar over monoclinic HfO2, at 6.25%, more than those with a low one (Al, Ga, In, Mg, Co and Ni): 42 of 42 pairs go the right way. This met our marks. The order within either group wasn't tested. Which way HfO2's phases move with more Y, Sr, Ba, Mg or Ce, against experiment: 5 of 6 go the right way. This met our marks. The wrong one is Mg's."], "members": [{"member": "n = 0 (Zr32O64)", "r²SCAN+rVV10": -34.2, "r²SCAN": -50.4, "PBEsol": -52.7, "LDA": -39.5, "HSE06": -62.7, "RPA@r²SCAN": -39.3}, {"member": "n = 1 (Zr32O62NF)", "r²SCAN+rVV10": -36.1, "r²SCAN": -52.4, "PBEsol": -54.6, "LDA": -41.5, "HSE06": -65.5}, {"member": "n = 2 (Zr32O60N2F2)", "r²SCAN+rVV10": -40.8, "r²SCAN": -56.8, "PBEsol": -58.6, "LDA": -46.4, "HSE06": -70.2}], "agreement": {"margin": 2.0, "all methods": {"on_each_member's_sign": {"agree": 3, "disagree": 0}, "on_each_pair's_order": {"agree": 2, "disagree": 0, "too_close_to_tell": 1}}, "r²SCAN against r²SCAN+rVV10": {"on_each_member's_sign": {"agree": 3, "disagree": 0}, "on_each_pair's_order": {"agree": 2, "disagree": 0, "too_close_to_tell": 1}, "mean_difference": -16.2, "mean_absolute_difference_as_percent_of_the_mean_size": 43.7, "mean_absolute_difference_in_changes_between_members_as_percent_of_their_mean_size": 4.5}, "PBEsol against r²SCAN+rVV10": {"on_each_member's_sign": {"agree": 3, "disagree": 0}, "on_each_pair's_order": {"agree": 2, "disagree": 0, "too_close_to_tell": 1}, "mean_difference": -18.3, "mean_absolute_difference_as_percent_of_the_mean_size": 49.3, "mean_absolute_difference_in_changes_between_members_as_percent_of_their_mean_size": 10.6}, "LDA against r²SCAN+rVV10": {"on_each_member's_sign": {"agree": 3, "disagree": 0}, "on_each_pair's_order": {"agree": 2, "disagree": 0, "too_close_to_tell": 1}, "mean_difference": -5.43, "mean_absolute_difference_as_percent_of_the_mean_size": 14.7, "mean_absolute_difference_in_changes_between_members_as_percent_of_their_mean_size": 4.5}, "HSE06 against r²SCAN+rVV10": {"on_each_member's_sign": {"agree": 3, "disagree": 0}, "on_each_pair's_order": {"agree": 2, "disagree": 0, "too_close_to_tell": 1}, "mean_difference": -29.1, "mean_absolute_difference_as_percent_of_the_mean_size": 78.6, "mean_absolute_difference_in_changes_between_members_as_percent_of_their_mean_size": 13.6}}}, {"quantity": "the tetragonal (P4₂/nmc) phase's energy over the polar phase's, in meV per formula unit", "methods_and_checks": ["DFT, from structures that the learned potential PET-MAD proposed. Each semilocal functional has its own relaxations, and any other method is a single point on those of r²SCAN+rVV10. The nearest checks against measurements follow, for r²SCAN+rVV10. The tetragonal phase's energy over the monoclinic's at 0 K, against the heats of that change in hot HfO2 and ZrO2: 28% too high on 2 values (mark 30%); the change is 98% off. This missed our marks. Whether the dopants with which one lab found a high remanent polarisation (Y, La, Sr, Ba, Nd, Sm and Er) favour polar over monoclinic HfO2, at 6.25%, more than those with a low one (Al, Ga, In, Mg, Co and Ni): 42 of 42 pairs go the right way. This met our marks. The order within either group wasn't tested. Which way HfO2's phases move with more Y, Sr, Ba, Mg or Ce, against experiment: 5 of 6 go the right way. This met our marks. The wrong one is Mg's."], "members": [{"member": "n = 0 (Zr32O64)", "r²SCAN+rVV10": 26.8, "r²SCAN": 30.4, "PBEsol": 26.0, "LDA": 10.1, "HSE06": 31.7, "RPA@r²SCAN": 24.3}, {"member": "n = 1 (Zr32O62NF)", "r²SCAN+rVV10": 31.2, "r²SCAN": 34.9, "PBEsol": 30.6, "LDA": 14.6, "HSE06": 36.6}, {"member": "n = 2 (Zr32O60N2F2)", "r²SCAN+rVV10": 32.9, "r²SCAN": 36.1, "PBEsol": 31.9, "LDA": 17.2, "HSE06": 37.7}], "agreement": {"margin": 2.0, "all methods": {"on_each_member's_sign": {"agree": 3, "disagree": 0}, "on_each_pair's_order": {"agree": 2, "disagree": 0, "too_close_to_tell": 1}}, "r²SCAN against r²SCAN+rVV10": {"on_each_member's_sign": {"agree": 3, "disagree": 0}, "on_each_pair's_order": {"agree": 2, "disagree": 0, "too_close_to_tell": 1}, "mean_difference": 3.5, "mean_absolute_difference_as_percent_of_the_mean_size": 11.6, "mean_absolute_difference_in_changes_between_members_as_percent_of_their_mean_size": 8.2}, "PBEsol against r²SCAN+rVV10": {"on_each_member's_sign": {"agree": 3, "disagree": 0}, "on_each_pair's_order": {"agree": 2, "disagree": 0, "too_close_to_tell": 1}, "mean_difference": -0.8, "mean_absolute_difference_as_percent_of_the_mean_size": 2.6, "mean_absolute_difference_in_changes_between_members_as_percent_of_their_mean_size": 6.6}, "LDA against r²SCAN+rVV10": {"on_each_member's_sign": {"agree": 3, "disagree": 0}, "on_each_pair's_order": {"agree": 2, "disagree": 0, "too_close_to_tell": 1}, "mean_difference": -16.3, "mean_absolute_difference_as_percent_of_the_mean_size": 53.9, "mean_absolute_difference_in_changes_between_members_as_percent_of_their_mean_size": 16.4}, "HSE06 against r²SCAN+rVV10": {"on_each_member's_sign": {"agree": 3, "disagree": 0}, "on_each_pair's_order": {"agree": 2, "disagree": 0, "too_close_to_tell": 1}, "mean_difference": 5.03, "mean_absolute_difference_as_percent_of_the_mean_size": 16.6, "mean_absolute_difference_in_changes_between_members_as_percent_of_their_mean_size": 9.8}}}, {"quantity": "the polar phase's gap, in eV", "methods_and_checks": ["DFT, from structures that the learned potential PET-MAD proposed. Each semilocal functional has its own relaxations, and any other method is a single point on those of r²SCAN+rVV10. The gap counts a defect's level. The nearest checks against measurements follow. The HSE06 gap, against a film of Hf0.5Zr0.5O2: 6% too high on 1 value (mark 10%). This met our marks."], "members": [{"member": "n = 0 (Zr32O64)", "r²SCAN+rVV10": 4.4, "r²SCAN": 4.4, "PBEsol": 3.87, "LDA": 3.9, "HSE06": 5.52, "G₀W₀@r²SCAN": 5.76}, {"member": "n = 1 (Zr32O62NF)", "r²SCAN+rVV10": 4.15, "r²SCAN": 4.17, "PBEsol": 3.68, "LDA": 3.67, "HSE06": 5.17}, {"member": "n = 2 (Zr32O60N2F2)", "r²SCAN+rVV10": 4.16, "r²SCAN": 4.18, "PBEsol": 3.67, "LDA": 3.67, "HSE06": 5.18}], "agreement": {"margin": 0.03, "all methods": {"on_each_member's_sign": {"agree": 3, "disagree": 0}, "on_each_pair's_order": {"agree": 2, "disagree": 0, "too_close_to_tell": 1}}, "r²SCAN against r²SCAN+rVV10": {"on_each_member's_sign": {"agree": 3, "disagree": 0}, "on_each_pair's_order": {"agree": 2, "disagree": 0, "too_close_to_tell": 1}, "mean_difference": 0.0133, "mean_absolute_difference_as_percent_of_the_mean_size": 0.3, "mean_absolute_difference_in_changes_between_members_as_percent_of_their_mean_size": 8.0}, "PBEsol against r²SCAN+rVV10": {"on_each_member's_sign": {"agree": 3, "disagree": 0}, "on_each_pair's_order": {"agree": 2, "disagree": 0, "too_close_to_tell": 1}, "mean_difference": -0.497, "mean_absolute_difference_as_percent_of_the_mean_size": 11.7, "mean_absolute_difference_in_changes_between_members_as_percent_of_their_mean_size": 24.0}, "LDA against r²SCAN+rVV10": {"on_each_member's_sign": {"agree": 3, "disagree": 0}, "on_each_pair's_order": {"agree": 2, "disagree": 0, "too_close_to_tell": 1}, "mean_difference": -0.49, "mean_absolute_difference_as_percent_of_the_mean_size": 11.6, "mean_absolute_difference_in_changes_between_members_as_percent_of_their_mean_size": 8.0}, "HSE06 against r²SCAN+rVV10": {"on_each_member's_sign": {"agree": 3, "disagree": 0}, "on_each_pair's_order": {"agree": 2, "disagree": 0, "too_close_to_tell": 1}, "mean_difference": 1.05, "mean_absolute_difference_as_percent_of_the_mean_size": 24.9, "mean_absolute_difference_in_changes_between_members_as_percent_of_their_mean_size": 40.0}}}, {"quantity": "the barrier to uniform reversal by the tetragonal structure, in meV per formula unit", "methods_and_checks": ["DFT, from structures that the learned potential PET-MAD proposed. Each semilocal functional has its own relaxations, and any other method is a single point on those of r²SCAN+rVV10. A barrier is its top over the starting state, so it leaves out the larger climb from any lower structure on the way. Barriers have no measured values. The nearest checks against measurements follow, for r²SCAN+rVV10. The steepest slope of a uniform reversal's energy against its polarisation, on the route where it's least, against the coercive fields along c of (111) HfO2 films with Ce, Y or Zr: 7.7 times as large on 5 values (mark 50%). This missed our marks. Films switch by nuclei and moving walls."], "members": [{"member": "n = 0 (Zr32O64)", "r²SCAN+rVV10": 42.2, "r²SCAN": 40.8, "PBEsol": 41.5, "LDA": 39.0, "HSE06": 41.1, "RPA@r²SCAN": 45.6}, {"member": "n = 1 (Zr32O62NF)", "r²SCAN+rVV10": 42.8, "r²SCAN": 42.4, "PBEsol": 42.1, "LDA": 38.3, "HSE06": 42.7}, {"member": "n = 2 (Zr32O60N2F2)", "r²SCAN+rVV10": 45.5, "r²SCAN": 45.5, "PBEsol": 44.9, "LDA": 40.4, "HSE06": 46.1}], "agreement": {"margin": 2.0, "all methods": {"on_each_member's_sign": {"agree": 3, "disagree": 0}, "on_each_pair's_order": {"agree": 1, "disagree": 0, "too_close_to_tell": 2}}, "r²SCAN against r²SCAN+rVV10": {"on_each_member's_sign": {"agree": 3, "disagree": 0}, "on_each_pair's_order": {"agree": 2, "disagree": 0, "too_close_to_tell": 1}, "mean_difference": -0.6, "mean_absolute_difference_as_percent_of_the_mean_size": 1.4, "mean_absolute_difference_in_changes_between_members_as_percent_of_their_mean_size": 42.4}, "PBEsol against r²SCAN+rVV10": {"on_each_member's_sign": {"agree": 3, "disagree": 0}, "on_each_pair's_order": {"agree": 2, "disagree": 0, "too_close_to_tell": 1}, "mean_difference": -0.667, "mean_absolute_difference_as_percent_of_the_mean_size": 1.5, "mean_absolute_difference_in_changes_between_members_as_percent_of_their_mean_size": 3.0}, "LDA against r²SCAN+rVV10": {"on_each_member's_sign": {"agree": 3, "disagree": 0}, "on_each_pair's_order": {"agree": 1, "disagree": 0, "too_close_to_tell": 2}, "mean_difference": -4.27, "mean_absolute_difference_as_percent_of_the_mean_size": 9.8, "mean_absolute_difference_in_changes_between_members_as_percent_of_their_mean_size": 57.6}, "HSE06 against r²SCAN+rVV10": {"on_each_member's_sign": {"agree": 3, "disagree": 0}, "on_each_pair's_order": {"agree": 2, "disagree": 0, "too_close_to_tell": 1}, "mean_difference": -0.2, "mean_absolute_difference_as_percent_of_the_mean_size": 1.4, "mean_absolute_difference_in_changes_between_members_as_percent_of_their_mean_size": 51.5}}}, {"quantity": "the barrier to uniform reversal across the cation planes, in meV per formula unit", "methods_and_checks": ["DFT, from structures that the learned potential PET-MAD proposed. Each semilocal functional has its own relaxations, and any other method is a single point on those of r²SCAN+rVV10. A barrier is its top over the starting state, so it leaves out the larger climb from any lower structure on the way. Barriers have no measured values. The nearest checks against measurements follow, for r²SCAN+rVV10. The steepest slope of a uniform reversal's energy against its polarisation, on the route where it's least, against the coercive fields along c of (111) HfO2 films with Ce, Y or Zr: 7.7 times as large on 5 values (mark 50%). This missed our marks. Films switch by nuclei and moving walls."], "members": [{"member": "n = 0 (Zr32O64)", "r²SCAN+rVV10": 129.1, "r²SCAN": 142.4, "PBEsol": 134.8, "LDA": 130.7, "HSE06": 163.8, "RPA@r²SCAN": 144.0}, {"member": "n = 1 (Zr32O62NF)", "r²SCAN+rVV10": 129.9, "r²SCAN": 141.6, "PBEsol": 134.0, "LDA": 131.7, "HSE06": 161.6}, {"member": "n = 2 (Zr32O60N2F2)", "r²SCAN+rVV10": 132.5, "r²SCAN": 142.5, "PBEsol": 136.3, "LDA": 137.2, "HSE06": 161.3}], "agreement": {"margin": 2.0, "all methods": {"on_each_member's_sign": {"agree": 3, "disagree": 0}, "on_each_pair's_order": {"agree": 0, "disagree": 1, "too_close_to_tell": 2}}, "r²SCAN against r²SCAN+rVV10": {"on_each_member's_sign": {"agree": 3, "disagree": 0}, "on_each_pair's_order": {"agree": 0, "disagree": 0, "too_close_to_tell": 3}, "mean_difference": 11.7, "mean_absolute_difference_as_percent_of_the_mean_size": 8.9, "mean_absolute_difference_in_changes_between_members_as_percent_of_their_mean_size": 97.1}, "PBEsol against r²SCAN+rVV10": {"on_each_member's_sign": {"agree": 3, "disagree": 0}, "on_each_pair's_order": {"agree": 1, "disagree": 0, "too_close_to_tell": 2}, "mean_difference": 4.53, "mean_absolute_difference_as_percent_of_the_mean_size": 3.5, "mean_absolute_difference_in_changes_between_members_as_percent_of_their_mean_size": 55.9}, "LDA against r²SCAN+rVV10": {"on_each_member's_sign": {"agree": 3, "disagree": 0}, "on_each_pair's_order": {"agree": 2, "disagree": 0, "too_close_to_tell": 1}, "mean_difference": 2.7, "mean_absolute_difference_as_percent_of_the_mean_size": 2.1, "mean_absolute_difference_in_changes_between_members_as_percent_of_their_mean_size": 91.2}, "HSE06 against r²SCAN+rVV10": {"on_each_member's_sign": {"agree": 3, "disagree": 0}, "on_each_pair's_order": {"agree": 0, "disagree": 1, "too_close_to_tell": 2}, "mean_difference": 31.7, "mean_absolute_difference_as_percent_of_the_mean_size": 24.3, "mean_absolute_difference_in_changes_between_members_as_percent_of_their_mean_size": 173.5}}}, {"quantity": "the barrier on the lowest free path found, in meV per formula unit", "methods_and_checks": ["DFT, from structures that the learned potential PET-MAD proposed. Each semilocal functional has its own relaxations, and any other method is a single point on those of r²SCAN+rVV10. A barrier is its top over the starting state, so it leaves out the larger climb from any lower structure on the way. On a free path the rows of atoms needn't reverse in step, so its barrier depends on the cell's size. The main method is r²SCAN+rVV10. The other methods have only the saddle that is highest in the main one. Barriers have no measured values. The nearest checks against measurements follow, for r²SCAN+rVV10. The steepest slope of a uniform reversal's energy against its polarisation, on the route where it's least, against the coercive fields along c of (111) HfO2 films with Ce, Y or Zr: 7.7 times as large on 5 values (mark 50%). This missed our marks. Films switch by nuclei and moving walls."], "members": [{"member": "n = 0 (Zr32O64)", "note": "Its rows are in step at its top.", "r²SCAN+rVV10": 42.2, "r²SCAN": 40.8, "PBEsol": 41.6, "LDA": 38.3, "HSE06": 40.9}, {"member": "n = 1 (Zr32O62NF)", "note": "Its rows are in step at its top.", "r²SCAN+rVV10": 41.4, "r²SCAN": 41.1, "PBEsol": 40.5, "LDA": 36.1, "HSE06": 41.0}, {"member": "n = 2 (Zr32O60N2F2)", "note": "Its rows are in step at its top.", "r²SCAN+rVV10": 42.9, "r²SCAN": 43.1, "PBEsol": 42.0, "LDA": 36.6, "HSE06": 43.7}], "agreement": {"margin": 2.0, "all methods": {"on_each_member's_sign": {"agree": 3, "disagree": 0}, "on_each_pair's_order": {"agree": 0, "disagree": 0, "too_close_to_tell": 3}}, "r²SCAN against r²SCAN+rVV10": {"on_each_member's_sign": {"agree": 3, "disagree": 0}, "on_each_pair's_order": {"agree": 0, "disagree": 0, "too_close_to_tell": 3}, "mean_difference": -0.5, "mean_absolute_difference_as_percent_of_the_mean_size": 1.5, "mean_absolute_difference_in_changes_between_members_as_percent_of_their_mean_size": null}, "PBEsol against r²SCAN+rVV10": {"on_each_member's_sign": {"agree": 3, "disagree": 0}, "on_each_pair's_order": {"agree": 0, "disagree": 0, "too_close_to_tell": 3}, "mean_difference": -0.8, "mean_absolute_difference_as_percent_of_the_mean_size": 1.9, "mean_absolute_difference_in_changes_between_members_as_percent_of_their_mean_size": null}, "LDA against r²SCAN+rVV10": {"on_each_member's_sign": {"agree": 3, "disagree": 0}, "on_each_pair's_order": {"agree": 0, "disagree": 0, "too_close_to_tell": 3}, "mean_difference": -5.17, "mean_absolute_difference_as_percent_of_the_mean_size": 12.3, "mean_absolute_difference_in_changes_between_members_as_percent_of_their_mean_size": null}, "HSE06 against r²SCAN+rVV10": {"on_each_member's_sign": {"agree": 3, "disagree": 0}, "on_each_pair's_order": {"agree": 0, "disagree": 0, "too_close_to_tell": 3}, "mean_difference": -0.3, "mean_absolute_difference_as_percent_of_the_mean_size": 2.0, "mean_absolute_difference_in_changes_between_members_as_percent_of_their_mean_size": null}}}, {"quantity": "the polarisation that reverses by the tetragonal structure, in μC/cm²", "methods_and_checks": ["DFT, from structures that the learned potential PET-MAD proposed. Each semilocal functional has its own relaxations, and any other method is a single point on those of r²SCAN+rVV10. The nearest checks against measurements follow, for r²SCAN+rVV10. The polarisation by the tetragonal route, against spontaneous ones inferred from Y-doped HfO2 films: 12% off on 3 values (mark 20%). This met our marks. That polarisation, against √3 times the remanent one of (111) HfO2 films with Ce, Y or Zr: 2.1 times as large on 5 values (mark 20%); the changes are 46% off; 2 of 2 go the right way. This missed our marks. A remanent value counts only the part of a film that is polar and switches."], "members": [{"member": "n = 0 (Zr32O64)", "r²SCAN+rVV10": 53.7, "r²SCAN": 51.7, "PBEsol": 54.5, "LDA": 56.4}, {"member": "n = 1 (Zr32O62NF)", "r²SCAN+rVV10": 51.9, "r²SCAN": 50.0, "PBEsol": 52.7, "LDA": 54.5}, {"member": "n = 2 (Zr32O60N2F2)", "r²SCAN+rVV10": 50.4, "r²SCAN": 48.7, "PBEsol": 51.2, "LDA": 52.9}], "agreement": {"margin": 0.3, "all methods": {"on_each_member's_sign": {"agree": 3, "disagree": 0}, "on_each_pair's_order": {"agree": 3, "disagree": 0}}, "r²SCAN against r²SCAN+rVV10": {"on_each_member's_sign": {"agree": 3, "disagree": 0}, "on_each_pair's_order": {"agree": 3, "disagree": 0}, "mean_difference": -1.87, "mean_absolute_difference_as_percent_of_the_mean_size": 3.6, "mean_absolute_difference_in_changes_between_members_as_percent_of_their_mean_size": 9.1}, "PBEsol against r²SCAN+rVV10": {"on_each_member's_sign": {"agree": 3, "disagree": 0}, "on_each_pair's_order": {"agree": 3, "disagree": 0}, "mean_difference": 0.8, "mean_absolute_difference_as_percent_of_the_mean_size": 1.5, "mean_absolute_difference_in_changes_between_members_as_percent_of_their_mean_size": 0.0}, "LDA against r²SCAN+rVV10": {"on_each_member's_sign": {"agree": 3, "disagree": 0}, "on_each_pair's_order": {"agree": 3, "disagree": 0}, "mean_difference": 2.6, "mean_absolute_difference_as_percent_of_the_mean_size": 5.0, "mean_absolute_difference_in_changes_between_members_as_percent_of_their_mean_size": 6.1}}}, {"quantity": "the polarisation that reverses across the cation planes, in μC/cm²", "methods_and_checks": ["DFT, from structures that the learned potential PET-MAD proposed. Each semilocal functional has its own relaxations, and any other method is a single point on those of r²SCAN+rVV10. The nearest checks against measurements follow, for r²SCAN+rVV10. The polarisation by the tetragonal route, against spontaneous ones inferred from Y-doped HfO2 films: 12% off on 3 values (mark 20%). This met our marks. That polarisation, against √3 times the remanent one of (111) HfO2 films with Ce, Y or Zr: 2.1 times as large on 5 values (mark 20%); the changes are 46% off; 2 of 2 go the right way. This missed our marks. A remanent value counts only the part of a film that is polar and switches."], "members": [{"member": "n = 0 (Zr32O64)", "r²SCAN+rVV10": 66.5, "r²SCAN": 67.8, "PBEsol": 66.2, "LDA": 66.1}, {"member": "n = 1 (Zr32O62NF)", "r²SCAN+rVV10": 65.8, "r²SCAN": 67.0, "PBEsol": 65.6, "LDA": 65.6}, {"member": "n = 2 (Zr32O60N2F2)", "r²SCAN+rVV10": 65.0, "r²SCAN": 66.0, "PBEsol": 64.7, "LDA": 64.9}], "agreement": {"margin": 0.3, "all methods": {"on_each_member's_sign": {"agree": 3, "disagree": 0}, "on_each_pair's_order": {"agree": 3, "disagree": 0}}, "r²SCAN against r²SCAN+rVV10": {"on_each_member's_sign": {"agree": 3, "disagree": 0}, "on_each_pair's_order": {"agree": 3, "disagree": 0}, "mean_difference": 1.17, "mean_absolute_difference_as_percent_of_the_mean_size": 1.8, "mean_absolute_difference_in_changes_between_members_as_percent_of_their_mean_size": 20.0}, "PBEsol against r²SCAN+rVV10": {"on_each_member's_sign": {"agree": 3, "disagree": 0}, "on_each_pair's_order": {"agree": 3, "disagree": 0}, "mean_difference": -0.267, "mean_absolute_difference_as_percent_of_the_mean_size": 0.4, "mean_absolute_difference_in_changes_between_members_as_percent_of_their_mean_size": 6.7}, "LDA against r²SCAN+rVV10": {"on_each_member's_sign": {"agree": 3, "disagree": 0}, "on_each_pair's_order": {"agree": 3, "disagree": 0}, "mean_difference": -0.233, "mean_absolute_difference_as_percent_of_the_mean_size": 0.4, "mean_absolute_difference_in_changes_between_members_as_percent_of_their_mean_size": 20.0}}}]}